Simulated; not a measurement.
{"material": "amorphous HfSiO₄", "defect": "interstitial Pt", "method": "These results are calculated by density functional theory, in the hybrid HSE06 unless a key names another functional. The film is modelled by 6 periodic cells, with no surface, which were chosen from 8 for a low energy, a wide gap and few dangling bonds. First the learned potential PET-MAD-S 1.6 quenched them from the melt at about 70 K/ps, with springs to keep hot anions from pairing. r²SCAN then aged each by keeping whichever of over 100 local disturbances lowered it, and r²SCAN+rVV10 relaxed it to zero stress. Plain r²SCAN then relaxed its atoms once more. Each site is a random hollow of a cell. The film only relaxes about the defect, and isn't melted or annealed with it, so an impurity that was there during growth may be bonded otherwise. The search can move the defect by a bond or more, and to another place at each charge. Our plane-wave PAW DFT code relaxed each charge at fixed volume and spin, first in r²SCAN (500 eV) from distorted starts and from the neighbouring charges' structures, and then in HSE06 (450 eV) from the best of those, at Γ. Spin–orbit coupling and zero-point motion are left out. Charged cells have Kumagai and Oba's correction, and vertical levels that of Gake et al., both in our own code, with the film's dielectric constants from perturbation theory in r²SCAN, at Γ in one to three of its cells.", "known_error": "In our tests, mostly on vacancies, H and main-group guests in oxides and nitrides, a site's thermodynamic level in HSE06 moved by 0.05 eV in VASP at the same structures (root mean square), by 0.2 in a cell four times as large, and by 0.2 with 60% more starts, which moved a mean of six sites by 0.1. Most hardly moved, and a few by 1 eV or more. Those starts moved HSE06's vertical levels by 0.4 eV, and formation energies in both HSE06 and r²SCAN by 0.2, apart from two sites in Si₃N₄. Where we compared them, HSE06's gaps of such cells lay from about 1.5 eV under measured ones (SiO₂ and AlN) to about 1 over (Nb₂O₅), so whether a level near an edge is in a real film's gap isn't settled.", "check_against_measurements": "In HSE06, eleven vertical levels in amorphous oxides were 0.9 eV from measured absorption, photoemission and detrapping energies (root mean square), which misses our bar of 0.6, though an absorption also has the attraction that these leave out. The error in a change was 1.2 eV, against 2.1 for predicting none. HSE06's thermodynamic levels in two silicate glasses failed against redox potentials in melts: under 80% of pairs were in order, and changes were worse than predicting none. A melt compensates each charge and these cells don't, and the errors follow the defect's charge, by about 1 eV for each unit.", "definitions": "A level is the Fermi level at which two relaxed charges are equal in energy, whatever barrier lies between them. A vertical level keeps the atoms of its first charge, and has no attraction between electron and hole. Each method's edges are its own highest filled and lowest empty levels of the same cell with nothing added. They can be tail states, and they and the film's own traps can lie on the miscoordinated atoms that a fast quench leaves. U is the level at which a charge gains an electron less that at which it loses one. It is given only at sites where every carrier is on or beside the defect, and the spin on the Pt changes in both steps with no bond between anions made or broken, so its mean needn't be the difference of the mean levels. A carrier counts as spread if under about half of it lies in a sphere of 15 atoms' volume. So small a cell can't hold a shallow, hydrogen-like state. A state with no unpaired electron is spin-restricted. Each method has its own state of each charge, which is the lowest that it found, except that one with a spread carrier has to be 0.7 eV lower to count, and one with a carrier trapped elsewhere 0.5 eV. Charges that weren't tried can be lower, as the film itself can trap further carriers. A bond is any contact within 0.45 Å of the covalent radii's sum that no third atom bridges at over 80°. Formation energies have the Fermi level at the method's own valence edge, and exchange atoms with fcc Pt. They leave out what the glass itself gained, where undoing the defect shows a gain. If the Pt held all the change, its formal valence would be the charge. An atom's spin or share is that in its Voronoi cell.", "charges_tried": ["+3", "+2", "+1", "0", "−1"], "charges_left_out_as_too_large_for_the_cell": ["+4"], "site": "3 of 6", "place_angstrom": [6.6, 0.28, 8.64], "the_host_cells_atoms_by_number_of_bonds_in_r2scan": {"Hf": {"5": 3, "6": 9, "7": 6}, "O": {"2": 35, "3": 35, "4": 2}, "Si": {"4": 18}}, "structure_before_relaxing_made_from_the_r2scan_host": {"lattice_angstrom": [[11.518, -0.113, 0.34], [-0.113, 11.461, 0.199], [0.34, 0.199, 11.289]], "positions_angstrom": {"Hf1": [7.66, 9.2, 2.18], "Hf2": [6.88, 6.23, 3.73], "Hf3": [9.66, 10.24, 7.6], "Hf4": [7.88, 3.55, 4.8], "Hf5": [10.28, 5.76, 9.98], "Hf6": [1.87, 8.16, 2.47], "Hf7": [10.61, 1.58, 5.61], "Hf8": [9.3, 8.92, 10.45], "Hf9": [7.27, 6.75, 11.38], "Hf10": [7.3, 0.22, 5.04], "Hf11": [2.53, 3.62, 5.85], "Hf12": [1.2, 1.51, 1.29], "Hf13": [2.42, 6.29, 8.42], "Hf14": [11.29, 7.45, 7.28], "Hf15": [5.84, 5.38, 6.86], "Hf16": [1.48, 0.86, 7.5], "Hf17": [9.59, 0.59, 2.69], "Hf18": [4.98, 1.98, 6.75], "O19": [6.54, 9.59, 6.0], "O20": [5.34, 0.03, 6.17], "O21": [5.98, 5.49, 8.83], "O22": [7.21, 1.67, 10.68], "O23": [5.86, 9.75, 2.57], "O24": [10.62, 7.07, 11.47], "O25": [10.53, 7.1, 2.91], "O26": [0.44, 6.56, 8.76], "O27": [6.72, 6.99, 5.91], "O28": [11.37, 9.42, 6.47], "O29": [9.76, 3.47, 5.84], "O30": [6.53, 2.09, 5.36], "O31": [7.47, 4.14, 2.76], "O32": [2.27, 10.68, 8.38], "O33": [4.5, 3.94, 6.6], "O34": [4.78, 9.69, 8.24], "O35": [9.92, 5.5, 7.9], "O36": [4.1, 11.14, 3.84], "O37": [10.92, 6.75, 5.5], "O38": [9.6, 9.0, 1.24], "O39": [0.94, 3.48, 1.36], "O40": [8.79, 10.44, 9.35], "O41": [4.07, 6.64, 6.83], "O42": [8.59, 7.06, 9.86], "O43": [3.47, 5.2, 9.66], "O44": [3.64, 10.18, 10.57], "O45": [4.86, 0.98, 9.79], "O46": [3.94, 9.11, 5.83], "O47": [4.98, 6.28, 3.23], "O48": [0.95, 9.36, 3.75], "O49": [2.9, 8.11, 9.14], "O50": [2.88, 7.24, 4.4], "O51": [5.47, 6.03, 11.29], "O52": [6.28, 4.71, 4.91], "O53": [9.72, 2.86, 8.24], "O54": [4.51, 0.02, 1.01], "O55": [0.67, 8.42, 0.95], "O56": [7.76, 8.18, 4.07], "O57": [0.88, 2.35, 5.79], "O58": [3.36, 9.27, 2.07], "O59": [7.47, 6.99, 1.95], "O60": [11.11, 0.34, 1.5], "O61": [1.78, 7.71, 6.72], "O62": [3.01, 4.6, 4.2], "O63": [3.63, 1.87, 4.95], "O64": [3.06, 2.02, 7.4], "O65": [8.87, 5.54, 4.36], "O66": [5.37, 3.51, 10.48], "O67": [1.83, 4.95, 7.04], "O68": [8.08, 4.77, 0.2], "O69": [8.18, 10.69, 3.71], "O70": [2.5, 6.3, 2.16], "O71": [0.56, 1.94, 8.87], "O72": [9.82, 1.42, 10.4], "O73": [8.67, 0.18, 6.36], "O74": [10.49, 8.63, 8.75], "O75": [10.81, 3.91, 10.33], "O76": [2.63, 1.03, 11.13], "O77": [8.84, 8.62, 6.59], "O78": [10.95, 2.26, 3.45], "O79": [10.83, 11.32, 4.65], "O80": [7.52, 8.84, 11.43], "O81": [8.19, 11.25, 1.25], "O82": [11.07, 0.33, 7.19], "O83": [8.67, 1.66, 4.22], "O84": [1.79, 11.28, 5.4], "O85": [9.98, 4.26, 1.9], "O86": [8.54, 2.22, 1.32], "O87": [6.26, 2.34, 8.23], "O88": [11.47, 4.84, 3.86], "O89": [7.74, 4.32, 6.9], "O90": [2.12, 1.01, 2.9], "Si91": [3.19, 7.68, 5.93], "Si92": [7.57, 8.34, 5.68], "Si93": [10.4, 6.05, 4.17], "Si94": [11.27, 3.71, 2.73], "Si95": [9.3, 4.13, 7.3], "Si96": [10.69, 7.78, 1.45], "Si97": [8.47, 3.89, 1.51], "Si98": [5.95, 2.17, 9.79], "Si99": [3.33, 9.64, 9.08], "Si100": [4.42, 10.41, 2.42], "Si101": [5.05, 9.92, 6.68], "Si102": [5.02, 5.05, 10.07], "Si103": [3.41, 5.94, 3.43], "Si104": [0.46, 10.37, 4.87], "Si105": [4.0, 0.22, 10.91], "Si106": [8.57, 1.3, 11.39], "Si107": [2.99, 0.63, 4.18], "Si108": [10.66, 2.5, 9.55], "Pt109": [6.6, 0.28, 8.64]}}, "gap_in_hse06_ev": 6.04, "gap_in_r2scan_ev": 4.88, "levels": [{"charges": "+3/+2", "above_valence_edge_in_hse06_ev": 0.33, "below_conduction_edge_in_hse06_ev": 5.71, "above_valence_edge_in_r2scan_ev": -0.25}, {"charges": "+2/+1", "above_valence_edge_in_hse06_ev": 2.91, "below_conduction_edge_in_hse06_ev": 3.13, "above_valence_edge_in_r2scan_ev": 1.93}, {"charges": "+1/0", "above_valence_edge_in_hse06_ev": 2.36, "below_conduction_edge_in_hse06_ev": 3.68, "above_valence_edge_in_r2scan_ev": 1.54}, {"charges": "0/−1", "above_valence_edge_in_hse06_ev": 4.31, "below_conduction_edge_in_hse06_ev": 1.73, "above_valence_edge_in_r2scan_ev": 3.33}, {"charges": "+2/0", "above_valence_edge_in_hse06_ev": 2.63, "below_conduction_edge_in_hse06_ev": 3.4, "above_valence_edge_in_r2scan_ev": 1.74}], "vertical_levels": [{"from_charge": "+3", "to_charge": "+2", "above_valence_edge_in_hse06_ev": 1.41, "below_conduction_edge_in_hse06_ev": 4.63}, {"from_charge": "+2", "to_charge": "+3", "above_valence_edge_in_hse06_ev": -0.7, "below_conduction_edge_in_hse06_ev": 6.74, "notes_on_hse06": ["Here it lies within the valence band."]}, {"from_charge": "+2", "to_charge": "+1", "above_valence_edge_in_hse06_ev": 4.96, "below_conduction_edge_in_hse06_ev": 1.08}, {"from_charge": "+1", "to_charge": "+2", "above_valence_edge_in_hse06_ev": 0.09, "below_conduction_edge_in_hse06_ev": 5.95}, {"from_charge": "+1", "to_charge": "0", "above_valence_edge_in_hse06_ev": 4.07, "below_conduction_edge_in_hse06_ev": 1.97}, {"from_charge": "0", "to_charge": "+1", "above_valence_edge_in_hse06_ev": 1.0, "below_conduction_edge_in_hse06_ev": 5.04}, {"from_charge": "−1", "to_charge": "0", "above_valence_edge_in_hse06_ev": 2.03, "below_conduction_edge_in_hse06_ev": 4.01}], "u_by_charge_in_hse06_ev": {"+2": 2.58, "+1": -0.55, "0": 1.95}, "states_in_hse06": [{"charge": "+3", "unpaired_electrons": 1, "carriers": "on or beside the defect", "lowest_of_the_charges_tried_at_fermi_levels": "below 0.33 eV", "formation_energy_in_r2scan_ev": -0.83, "correction_included_in_hse06_ev": 2.38, "bonds_of_the_added_Pt": "O at 1.89, O at 1.96, O at 2.01, O at 2.04 Å", "atoms_with_most_spin": [{"atom": "Pt109", "spin": 0.63}, {"atom": "O40", "spin": 0.23, "from_the_added_atom_angstrom": 1.9, "bonds": "Pt at 1.89, Hf at 2.13, Hf at 2.15 Å"}, {"atom": "O87", "spin": 0.13, "from_the_added_atom_angstrom": 2.0, "bonds": "Si at 1.68, Pt at 1.96, Hf at 2.21 Å"}], "unpaired_electrons_tried_in_either_method": [1, 3], "starts": {"HSE06": 1, "r²SCAN": 17}, "largest_force_ev_per_angstrom": 0.007, "relaxed_positions_of_atoms_that_moved_over_0.15_angstrom": {"Hf3": [9.83, 10.14, 7.38], "Hf6": [2.06, 8.18, 2.46], "Hf7": [10.84, 1.73, 5.54], "Hf9": [7.22, 6.92, 11.32], "Hf11": [2.6, 3.69, 6.01], "Hf17": [9.77, 0.4, 2.88], "Hf18": [4.93, 1.89, 6.58], "O21": [6.11, 5.58, 8.85], "O22": [7.24, 1.17, 10.39], "O23": [6.01, 10.11, 2.64], "O24": [10.61, 7.35, 11.42], "O25": [10.31, 7.12, 2.89], "O28": [11.5, 9.35, 6.42], "O31": [7.36, 4.32, 2.78], "O33": [4.58, 3.86, 6.76], "O38": [9.61, 9.15, 1.33], "O39": [0.77, 3.46, 1.21], "O40": [8.86, 10.59, 9.22], "O42": [8.62, 7.23, 9.85], "O45": [4.71, 1.04, 9.77], "O48": [1.13, 9.41, 3.71], "O53": [9.62, 2.94, 8.43], "O57": [1.01, 2.42, 5.9], "O58": [3.63, 9.19, 2.04], "O59": [7.23, 7.13, 1.92], "O66": [5.63, 3.49, 10.32], "O68": [8.2, 5.11, 0.27], "O69": [8.33, 10.54, 3.87], "O72": [9.8, 1.62, 10.64], "O73": [8.34, 0.02, 6.67], "O75": [10.87, 4.04, 10.38], "O77": [8.9, 8.6, 6.45], "O78": [11.1, 2.2, 3.51], "O80": [7.64, 9.03, 11.41], "O81": [8.23, 11.58, 1.53], "O83": [8.77, 1.57, 4.32], "O85": [9.7, 3.65, 1.92], "O86": [7.58, 2.6, 0.87], "O87": [6.44, 1.9, 8.19], "O88": [11.3, 4.84, 3.64], "Si94": [11.15, 3.61, 2.63], "Si97": [8.2, 3.98, 1.44], "Si106": [8.47, 1.45, 11.51], "Si108": [10.66, 2.61, 9.68], "Pt109": [7.79, 0.52, 8.53]}}, {"charge": "+2", "unpaired_electrons": 0, "carriers": "on or beside the defect", "lowest_of_the_charges_tried_at_fermi_levels": "above 0.33 eV and below 2.63 eV", "formation_energy_in_r2scan_ev": -1.08, "correction_included_in_hse06_ev": 1.23, "bonds_of_the_added_Pt": "O at 1.99, O at 2.03, O at 2.05, O at 2.06 Å", "unpaired_electrons_tried_in_either_method": [0, 2], "starts": {"HSE06": 2, "r²SCAN": 14}, "largest_force_ev_per_angstrom": 0.033, "relaxed_positions_of_atoms_that_moved_over_0.15_angstrom": {"Hf3": [9.8, 10.15, 7.46], "Hf7": [10.81, 1.71, 5.55], "Hf9": [7.22, 6.91, 11.33], "Hf17": [9.75, 0.42, 2.86], "O22": [7.23, 1.18, 10.37], "O23": [5.98, 10.06, 2.61], "O24": [10.62, 7.34, 11.4], "O25": [10.3, 7.13, 2.87], "O31": [7.35, 4.32, 2.78], "O33": [4.56, 3.87, 6.73], "O38": [9.6, 9.16, 1.3], "O39": [0.76, 3.46, 1.21], "O40": [8.95, 10.57, 9.27], "O42": [8.58, 7.22, 9.85], "O45": [4.7, 1.04, 9.76], "O53": [9.66, 2.99, 8.41], "O57": [0.99, 2.41, 5.89], "O58": [3.57, 9.21, 2.04], "O59": [7.25, 7.12, 1.93], "O66": [5.58, 3.47, 10.36], "O68": [8.19, 5.1, 0.28], "O69": [8.3, 10.55, 3.85], "O72": [9.79, 1.69, 10.66], "O73": [8.37, 0.03, 6.63], "O75": [10.87, 4.08, 10.38], "O78": [11.1, 2.2, 3.52], "O80": [7.6, 9.01, 11.42], "O81": [8.22, 11.58, 1.5], "O85": [9.68, 3.61, 1.93], "O86": [7.55, 2.59, 0.89], "O87": [6.4, 2.01, 8.18], "O88": [11.29, 4.85, 3.61], "Si94": [11.14, 3.6, 2.63], "Si97": [8.19, 3.96, 1.44], "Si106": [8.44, 1.46, 11.48], "Si108": [10.65, 2.65, 9.68], "Pt109": [7.78, 0.52, 8.51]}}, {"charge": "+1", "unpaired_electrons": 1, "carriers": "on or beside the defect", "formation_energy_in_r2scan_ev": 0.86, "correction_included_in_hse06_ev": 0.44, "bonds_of_the_added_Pt": "O at 2.03, O at 2.15, O at 2.42 Å", "atoms_with_most_spin": [{"atom": "Pt109", "spin": 0.78}, {"atom": "O80", "spin": 0.11, "from_the_added_atom_angstrom": 2.4, "bonds": "Hf at 2.06, Hf at 2.16, Hf at 2.33, Pt at 2.42 Å"}], "other_minima": [{"uncorrected_energy_over_this_in_hse06_ev": 0.12, "unpaired_electrons": 1}], "unpaired_electrons_tried_in_either_method": [1, 3], "starts": {"HSE06": 2, "r²SCAN": 13}, "largest_force_ev_per_angstrom": 0.017, "relaxed_positions_of_atoms_that_moved_over_0.15_angstrom": {"O34": [4.94, 9.67, 8.32], "O46": [3.89, 9.15, 5.98], "O80": [7.49, 8.85, 11.25], "Pt109": [7.0, -1.5, 8.98]}}, {"charge": "0", "unpaired_electrons": 0, "carriers": "on or beside the defect", "lowest_of_the_charges_tried_at_fermi_levels": "above 2.63 eV and below 4.31 eV", "formation_energy_in_r2scan_ev": 2.39, "bonds_of_the_added_Pt": "O at 2.03, O at 2.04, Si at 2.30 Å", "other_minima": [{"uncorrected_energy_over_this_in_hse06_ev": 0.2, "unpaired_electrons": 0}], "unpaired_electrons_tried_in_either_method": [0, 2], "starts": {"HSE06": 2, "r²SCAN": 24}, "largest_force_ev_per_angstrom": 0.019, "relaxed_positions_of_atoms_that_moved_over_0.15_angstrom": {"O19": [6.6, 9.66, 5.71], "O32": [2.02, 10.65, 8.46], "O34": [4.56, 9.96, 8.42], "O40": [8.52, 10.25, 9.21], "O44": [3.37, 10.28, 10.7], "O46": [4.17, 9.08, 6.1], "O50": [3.03, 7.34, 4.47], "O76": [2.62, 1.24, 11.17], "Si91": [3.31, 7.73, 6.03], "Si99": [3.11, 9.7, 9.21], "Si101": [5.33, 9.93, 6.9], "Pt109": [6.66, -1.55, 8.66]}}, {"charge": "−1", "unpaired_electrons": 1, "carriers": "on or beside the defect", "lowest_of_the_charges_tried_at_fermi_levels": "above 4.31 eV", "formation_energy_in_r2scan_ev": 5.72, "correction_included_in_hse06_ev": -0.16, "bonds_of_the_added_Pt": "O at 2.26, Si at 2.27, Hf at 3.38 Å", "atoms_with_most_spin": [{"atom": "Pt109", "spin": 0.62}, {"atom": "O34", "spin": 0.1, "from_the_added_atom_angstrom": 2.3, "bonds": "Si at 1.65, Si at 1.72, Pt at 2.26 Å"}], "unpaired_electrons_tried_in_either_method": [1], "starts": {"HSE06": 1, "r²SCAN": 35}, "largest_force_ev_per_angstrom": 0.04, "relaxed_positions_of_atoms_that_moved_over_0.15_angstrom": {"Hf7": [10.59, 1.51, 5.47], "Hf12": [1.08, 1.52, 1.41], "Hf17": [9.29, 0.79, 2.32], "O19": [6.55, 9.66, 5.56], "O20": [5.52, -0.01, 6.25], "O22": [7.32, 1.26, 10.25], "O23": [5.77, 9.68, 2.39], "O32": [1.94, 10.66, 8.48], "O34": [4.51, 10.06, 8.38], "O40": [9.02, 10.73, 9.68], "O44": [3.34, 10.29, 10.67], "O46": [4.12, 9.08, 6.06], "O48": [0.96, 9.24, 3.91], "O50": [3.03, 7.3, 4.46], "O51": [5.47, 5.86, 11.27], "O53": [9.6, 2.98, 8.42], "O56": [7.86, 8.16, 3.92], "O59": [7.35, 7.01, 1.83], "O66": [5.58, 3.39, 10.41], "O69": [8.03, 10.81, 3.45], "O71": [0.55, 2.05, 8.76], "O72": [9.93, 1.49, 10.48], "O74": [10.32, 8.66, 8.7], "O75": [10.95, 3.94, 10.39], "O76": [2.55, 1.2, 11.22], "O77": [8.86, 8.7, 6.4], "O80": [7.49, 8.79, 11.24], "O81": [8.17, 11.08, 0.94], "O86": [8.43, 2.31, 1.41], "O87": [6.21, 2.23, 8.11], "Si92": [7.58, 8.39, 5.52], "Si98": [6.0, 2.0, 9.68], "Si99": [3.09, 9.73, 9.16], "Si101": [5.33, 9.85, 6.88], "Si102": [5.09, 4.9, 10.01], "Si105": [3.85, 0.31, 10.96], "Si106": [8.69, 0.48, 10.55], "Pt109": [6.67, -2.3, 8.46]}}]}